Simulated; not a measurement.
{"formula": "BaGdFe2O5", "space_group": "Pmma", "property": "surface energy and band edges", "of": {"face": "(2 0 1)", "termination": "half a plane of Ba, with 2 O at 0.66 Å beneath it as cut"}, "method": {"name": "r²SCAN+U (U = 2.5 eV on Fe) on a slab", "program": "dft", "known_error": "Magnets with a gap are untested, and on ten faces of other crystals ionisation energies were on average 0.8 eV too low in r²SCAN and 0.4 eV off in HSE06, and up to 1.7 and 1.1 too low. No slab in those tests had a U."}, "notes": ["The slab was started in the crystal's magnetic order, and no other was tried at the face.", "The moments are sizes, for each element's outermost atoms, however deep those lie. Each is within a sphere whose radius is about 0.4 of its atom's shortest bond, so a change in that bond at the face changes the value by that alone.", "The cut leaves half of one plane on each side, and a face that ends in a whole plane can have very different values.", "The slab is bare and stoichiometric. A learned potential (PET-OMat, with Tb for Gd) chose its cut and starting positions, from which r²SCAN+U relaxed it, with its middle held. A reconstruction may have been missed.", "The remaining notes are on the crystal's structure and ground state.", "In our tests on oxides, the gap in r²SCAN with a U missed measured ones by 0.5 eV on average, and was about as often too wide as too narrow.", "r²SCAN+U can choose the wrong magnetic order, or give one to a crystal that really has none."], "caution": "Some of these results are doubtful; see the notes after them.", "structure": {"cell": {"a": 8.117, "b": 3.861, "c": 7.597}, "sites": [["Ba", "2a", 0, 0, 0], ["Gd", "2c", 0, 0, 0.5], ["Fe", "2f", 0.25, 0.5, 0.2529], ["Fe", "2f", 0.25, 0.5, 0.7326], ["O", "2e", 0.25, 0, 0.3114], ["O", "2e", 0.25, 0, 0.6811], ["O", "2f", 0.25, 0.5, 0.0046], ["O", "4j", 0.0131, 0.5, 0.3087]], "relaxed_in": "r²SCAN+U (U = 2.5 eV on Fe)", "starting_structure": "a measured one from the Crystallography Open Database", "slab": {"atoms": 180, "thickness_A": 17.9, "surface_cell": {"a": 7.72, "b": 17.23, "gamma": 90.0}}}, "values": {"surface_energy_J_per_m2": 0.9, "ionisation_energy_eV": 2.97, "electron_affinity_eV": 1.65, "gap_at_face_eV": 1.32, "tensile_surface_stress_averaged_over_directions_N_per_m": 2.1, "outer_atoms_move_out_from_slab_middle_A": {"Ba": -0.25}, "moment_within_spheres_of_topmost_atoms_μB": {"Fe": {"least": 3.22, "greatest": 3.68}, "Gd": 6.87}, "their_moment_within_spheres_in_the_crystal_μB": {"Fe": {"least": 3.23, "greatest": 3.73}, "Gd": 6.89}}, "ground_state": {"method": "r²SCAN+U", "program": "dft", "energy_above_hull_meV_per_atom": 12, "magnetic_order": "antiferromagnetic"}, "notes_on_the_results": {"notes": ["Those differ slightly, which adds to the error of any difference between the runs, and can by itself fail a check.", "A calculation of the band edges in HSE06 failed.", "The cut breaks 18.0 Ba–O (2.80 to 3.16 Å), 6.0 Fe–O (1.97 to 2.16 Å) and 6.0 Gd–O (2.45 to 2.48 Å) bonds per nm², for the two new faces together.", "In the slab's middle, the orbitals that have a U started from the crystal's own filling. Near its faces they went on from a thinner slab's, which had started from that too. The free atoms were slightly shaken. Some or all of the outer Fe ions ended in another filling than the crystal's. The outer ions' other fillings weren't searched, and one may lie lower.", "The remaining notes are on the crystal's structure and ground state.", "The lowest calculated mixture of competing phases rests on the fitted energy of Fe, with which that metal's compounds are usually off by 0.1 eV for each of its atoms, and seldom by over 0.3. Alloys and other metal-rich compounds of Fe are left out in r²SCAN+U, and one of them might lower the mixture."]}, "run_times": {"this_property": ["The learned potential PET-OMat, first guess at the structure, which DFT may not use (36 atoms): 8 s on 4 vCPUs (AMD EPYC).", "The learned potential PET-OMat, screening and relaxations of candidate slabs, 5 runs: from 9 s (at most 96 atoms) to 6.7 min (at most 200 atoms, 7 faces) on 16 vCPUs (AMD EPYC), summing to 17 min.", "r²SCAN+U single point (108 atoms, 9 k-points, spin-polarised, cell with vacuum): 28 min on 32 vCPUs (Intel Xeon).", "r²SCAN+U single point, 11 runs (spin-polarised): from 39 s (36 atoms, 36 k-points) to 28 min (108 atoms, 6 k-points, cell with vacuum) on 16 vCPUs, summing to 72 min.", "r²SCAN+U single point (108 atoms, 49 k-points, spin-polarised, cell with vacuum): 61 min on 32 vCPUs (Intel Xeon).", "r²SCAN+U single point, with its SCF unconverged, 2 runs (108 atoms, 6 k-points, spin-polarised, cell with vacuum): 74 min to 3.2 h each on 32 vCPUs (Intel Xeon).", "r²SCAN+U single point, out of memory, 2 runs (108 atoms, spin-polarised, cell with vacuum): 10 s (6 k-points) and 25 s (35 k-points) on 32 vCPUs (Intel Xeon).", "r²SCAN+U relaxation in a fixed cell, 2 runs (spin-polarised, cell with vacuum): 56 min (72 atoms, 6 k-points, 8 steps) and 4.1 h (108 atoms, 3 k-points, 15 steps) on 16 vCPUs (Intel Xeon).", "r²SCAN+U relaxation in a fixed cell, 3 runs (spin-polarised): from 3.6 min (36 atoms, 42 k-points, 7 steps) to 14 min (108 atoms, 6 k-points, cell with vacuum, 6 steps) on 16 vCPUs (Intel Xeon), summing to 22 min.", "r²SCAN+U relaxation in a fixed cell (180 atoms, 3 k-points, spin-polarised, cell with vacuum, 7 steps): 10 min on 32 vCPUs (Intel Xeon).", "r²SCAN+U single point with band energies, 3 runs (spin-polarised): from 44 s (36 atoms, 3×3×3 k-mesh, bands at 1 k-point) to 44 min (180 atoms, 6 k-points, bands at 17 k-points, cell with vacuum) on 16 vCPUs (Intel Xeon), summing to 55 min.", "HSE06 single point with band energies (36 atoms, 3×3×3 k-mesh, bands at 4 k-points, spin-polarised): 3.7 min on 32 vCPUs (Intel Xeon).", "HSE06 single point, with its SCF unconverged, 3 runs (spin-polarised, cell with vacuum): from 29 min (72 atoms, 4 k-points) to 75 min (108 atoms, 2 k-points) on 32 vCPUs (Intel Xeon), summing to 2.5 h.", "HSE06 single point (72 atoms, 4 k-points, spin-polarised, cell with vacuum): 2.5 h on 32 vCPUs (Intel Xeon).", "Together these used 484 vCPU-hours.", "These runs were for 5 cuts of its faces together."]}}